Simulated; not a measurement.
{"formula": "PbZnP2O7", "space_group": "P2_1/c", "property": "large polarons", "method": {"name": "r²SCAN, by Fröhlich's model and Feynman's solution of it, from the band masses, the Born charges and the vibrations at Γ", "program": "dft", "known_error": "In our tests on six simple semiconductors and halides, the electrons' coupling lay within 20% of the value that follows from measurements in five (listed by Devreese, arXiv:cond-mat/0004497) and was half of it in CuCl (whose measured phonon we took from memory), and holes, edges of d or f bands and compounds of Pb, Bi or Po weren't tested."}, "notes": ["Spin–orbit coupling is left out. Where an edge is made of the levels of Pb, other than s levels, it can change that carrier's mass severalfold, and the other values change with the mass.", "Masses are in electron masses, at the polar phonons' energy from each band edge, and α is the Fröhlich coupling. The model leaves out short-range forces, which can trap a carrier whatever its α.", "Here k is in the reciprocal vectors of the cell that is given.", "The remaining notes are on the crystal's structure and ground state.", "The gap in r²SCAN is typically 20 to 30% too narrow, by our tests.", "With spin–orbit coupling a gap in r²SCAN is usually too narrow, so it needn't be nearer the real one than the gap without."], "caution": "The crystal's structure or ground state is in some doubt; see the notes after the results.", "values": {"electron_frohlich_coupling": 4.63, "electron_polaron_binding_meV": 218, "electron_polaron_mass_m_e": 3.7, "hole_frohlich_coupling": null, "hole_polaron_binding_meV": null, "hole_polaron_mass_m_e": null, "mean_longitudinal_polar_phonon_meV": 44}, "structure": {"cell": {"a": 5.331, "b": 8.298, "c": 13.917, "beta": 112.42}, "sites": [["Pb", "4e", -0.014, 0.1704, 0.2792], ["Zn", "4e", 0.2762, 0.1503, 0.6061], ["P", "4e", 0.3403, 0.6988, 0.0189], ["P", "4e", 0.415, 0.5363, 0.6639], ["O", "4e", 0.1114, 0.6864, 0.912], ["O", "4e", 0.1788, 0.562, 0.6976], ["O", "4e", 0.284, 0.5977, 0.1006], ["O", "4e", 0.3263, 0.1196, 0.7629], ["O", "4e", 0.334, 0.6151, 0.551], ["O", "4e", 0.3775, 0.1665, 0.48], ["O", "4e", 0.4764, 0.1397, 0.1528]], "relaxed_in": "r²SCAN", "starting_structure": "a measured one from the Crystallography Open Database"}, "ground_state": {"method": "r²SCAN", "program": "dft", "energy_above_hull_meV_per_atom": 0, "magnetic_order": "none"}, "notes_on_the_results": {"notes": ["ε∞ is 3.24 and ε₀ is 12.9, and 1/ε∞ − 1/ε₀, as a mean over directions, is 0.231. The longitudinal polar modes that screen most lie between 13 and 145 meV. One mean stands for them only roughly.", "Electrons, at Γ: the conductivity mass is 1.1, and α uses ⟨√m⟩² = 1.1. Summed over the polar modes, α is 4.63, and with a mean phonon of 44 meV the length √(ħ/2mω) is 8.9 Å. The polaron is bound by 218 meV, and its mass is 3.7.", "Holes, at a point near k = (0.15, 0, 0.26): the conductivity mass is 3.4, and α uses ⟨√m⟩² = 4.3. Summed over the polar modes, α is 9.16, and with a mean phonon of 44 meV the length √(ħ/2mω) is 4.5 Å. The polaron is bound by 520 meV, and its mass is 420. With the band's anisotropy, the coupling adds to the polaron's mass, to first order, as α = 13.14 would in a round band. By direction and band, the masses run from about 1.4 to 19 or more, so one mass stands for them only roughly. The polaron's binding and mass are unsure, since so strongly coupled a carrier may well trap itself and hop, which a large polaron's model doesn't describe. None of these numbers for the holes counts as a value, since in some directions their band turns back short of the energy at which its mass is fitted, so that the fitted masses jump from one direction to the next.", "Each band within 0.12 eV of an edge is calculated out to 0.4 Å⁻¹ from it, and interpolated smoothly between the calculated directions. The conductivity mass is from the carriers' mean squared speed in those bands, by Boltzmann's weights. Their kT is set to two fifths of the phonons' energy, so that a parabolic band's current would be carried at that energy.", "For the coupling and the range of masses, a band is taken as a parabola in each direction, which understates α and the polaron's mass where it flattens further out. Where it doesn't reach the phonons' energy, the parabola is fitted where it comes nearest to that, and is rough. In the coupling, a split-off band counts by its Boltzmann factor at 300 K, or is left out if it's over 0.04 eV away and flat in some direction. A polaron's mass is the conductivity mass times the factor that Feynman's whole solution gives for the ellipsoid that best fits its band.", "The remaining notes are on the crystal's structure and ground state.", "The ground state's band edges weren't searched for again with spin–orbit coupling, so its gap with that may be too wide."]}, "run_times": {"this_property": ["r²SCAN DFPT Γ-point phonons, permittivity and Born charges with their ground state (44 atoms, 24 k-points, further k-points of its own for the field's response): 6.2 min on 16 vCPUs (Intel Xeon).", "r²SCAN single point with band energies, 3 runs (44 atoms, 24 k-points): from 19 s (bands at 5 k-points) to 77 s (bands at 105 k-points) on 16 vCPUs, summing to 2.5 min.", "Together these used 2.3 vCPU-hours."]}}